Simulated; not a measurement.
{"formula": "ScHfCu2Al4", "space_group": "Amm2", "property": "electric field gradients and quadrupole couplings", "method": {"name": "r²SCAN", "program": "dft", "known_error": "In our tests on 74 crystals, 83 quadrupole couplings of various elements lay typically 10% from the measured ones, and within 25% four times in five, though small ones can be far off."}, "notes": ["The gradients are for atoms at rest. Vzz is the tensor's principal value of largest size. A coupling is the size of eQVzz/h, for the isotope's tabulated quadrupole moment Q (Stone, IAEA, INDC(NDS)-0833, 2021). A site's number counts its element's sites in the structure's order.", "Spin–orbit coupling is left out, which can move the gradients at and beside Hf. In our tests it moved some heavy elements' by next to nothing, and Bi's in Bi₂Se₃ by over half.", "At Sc, Hf, Al1 and Al2, a coarser mesh of k-points may change the gradient by up to a quarter, or by 0.04 × 10²¹ V/m² where it is small."], "caution": "Some of these results are doubtful; see the notes after them.", "structure": {"cell": {"a": 6.591, "b": 4.037, "c": 9.653}, "sites": [["Sc", "2a", 0, 0, 0], ["Hf", "2b", 0.5, 0, 0.1458], ["Cu", "2a", 0, 0, 0.2852], ["Cu", "2b", 0.5, 0, 0.8601], ["Al", "4c", 0.2003, 0, 0.706], ["Al", "4c", 0.3039, 0, 0.438]], "relaxed_in": "r²SCAN", "starting_structure": "a calculated one from the Open Quantum Materials Database"}, "values": {"sites": {"Sc": {"Vzz_1e21_V_per_m2": -0.73, "asymmetry": 0.63, "isotope": "45Sc", "quadrupole_coupling_size_MHz": 3.87, "highest_NQR_line_MHz": 0.795}, "Hf": {"Vzz_1e21_V_per_m2": -8.44, "asymmetry": 0.62, "isotope": "177Hf", "quadrupole_coupling_size_MHz": 688, "highest_NQR_line_MHz": 141}, "Cu1": {"Vzz_1e21_V_per_m2": 2.36, "asymmetry": 0.87, "Vzz_axis": "along a", "isotope": "63Cu", "quadrupole_coupling_size_MHz": 12.6, "highest_NQR_line_MHz": 7.03}, "Cu2": {"Vzz_1e21_V_per_m2": 3.52, "asymmetry": 0.95, "Vzz_axis": "along a", "isotope": "63Cu", "quadrupole_coupling_size_MHz": 18.7, "highest_NQR_line_MHz": 10.7}, "Al1": {"Vzz_1e21_V_per_m2": 1.65, "asymmetry": 0.2, "isotope": "27Al", "quadrupole_coupling_size_MHz": 5.86, "highest_NQR_line_MHz": 1.74}, "Al2": {"Vzz_1e21_V_per_m2": 0.84, "asymmetry": 0.65, "isotope": "27Al", "quadrupole_coupling_size_MHz": 2.97, "highest_NQR_line_MHz": 0.833}}}, "ground_state": {"method": "r²SCAN", "program": "dft", "energy_above_hull_meV_per_atom": 45, "magnetic_order": "none"}, "notes_on_the_results": {"notes": ["By Löwdin's projections, Cu1's d orbitals hold 9.68 electrons, and dxy + dx²−y² − (dxz + dyz)/2 − dz² is 0.00, with z along the axis of Vzz; Cu2's d orbitals hold 9.66 electrons, and dxy + dx²−y² − (dxz + dyz)/2 − dz² is −0.01, with z along the axis of Vzz. These counts move charge from anions to cations, so they compare only between sites with like neighbours, and to about 0.03 electron. A positive imbalance makes Vzz more positive, but uneven p orbitals, which aren't counted, often outweigh it.", "Where the asymmetry is near 1, Vzz's sign and axis say little."]}, "run_times": {"this_property": ["r²SCAN single point with electric field gradients, 2 runs (8 atoms): 25 s (1,470 k-points) and 45 s (3,240 k-points) on 16 vCPUs (AMD EPYC).", "r²SCAN single point (8 atoms, 750 k-points): 62 s on 4 vCPUs (AMD EPYC).", "Together these used 23 vCPU-minutes."]}}